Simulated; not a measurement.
{"formula": "BiCuO2", "space_group": "P2_1/m", "property": "infrared spectrum", "method": {"name": "r²SCAN+rVV10, from the harmonic vibrations at Γ and the Born charges, with the response to a field in r²SCAN", "program": "dft", "known_error": "In our tests of r²SCAN on 200 measured infrared and Raman lines of 41 crystals, half of the frequencies were within 1.6% and nine in ten within 7%, soft ones worst, but no intensity was compared with a measurement."}, "notes": ["By symmetry, the optical modes are 8Ag + 4Bg, seen in Raman spectra alone; and 3Au + 6Bu, seen in infrared spectra alone.", "Only a few kinds of bond are examined in naming a mode's motion, so it may also stretch others.", "The lines are at their harmonic, transverse frequencies. Stability away from Γ wasn't calculated. Intensities are areas, averaged over directions and for a mole of the formula as it's written. A relative one has the largest as 100, and is null where symmetry forbids the line. Brackets give the direction of the field that is absorbed. Only the main shares of the kinetic energy are given.", "The values leave out spin–orbit coupling.", "The remaining notes are on the crystal's structure and ground state.", "r²SCAN binds monovalent Cu in oxides too weakly against divalent Cu and the metal, by about 0.1 eV for each Cu atom in our test against measurement. So it makes Cu₂O unstable against CuO and Cu, though the real one is stable.", "r²SCAN+rVV10 puts Cu's and Ag's filled d levels too high, so such a compound's gap is typically 0.8 to 1.5 eV too narrow, and can close."], "caution": "Some of these results are doubtful; see the notes after them.", "structure": {"cell": {"a": 6.019, "b": 3.559, "c": 6.624, "beta": 117.71}, "sites": [["Bi", "2e", 0.0864, 0.25, 0.2723], ["Cu", "2e", 0.4667, 0.25, 0.8393], ["O", "2e", 0.1248, 0.25, 0.6964], ["O", "2e", 0.7994, 0.25, 0.9205]], "relaxed_in": "r²SCAN+rVV10", "starting_structure": "a calculated one from the Materials Project"}, "values": {"infrared_active_lines": 9, "strongest_line_cm-1": 232, "its_intensity_km_per_mol": 626, "total_intensity_km_per_mol": 2527, "highest_polar_longitudinal_frequency_cm-1": 689, "lines": [{"frequency_cm-1": 62, "symmetry": "Bg", "relative_intensity": null, "raman_active": true, "kinetic_energy": "Bi 99%"}, {"frequency_cm-1": 83, "symmetry": "Au (∥ b)", "relative_intensity": 25, "raman_active": false, "kinetic_energy": "Cu 64%, Bi 29%", "motion": "shifts CuO₂ groups"}, {"frequency_cm-1": 91, "symmetry": "Bu (⊥ b)", "relative_intensity": 24, "raman_active": false, "kinetic_energy": "Cu 64%, Bi 29%", "motion": "shifts CuO₂ groups"}, {"frequency_cm-1": 92, "symmetry": "Ag", "relative_intensity": null, "raman_active": true, "kinetic_energy": "Bi 74%, Cu 21%"}, {"frequency_cm-1": 126, "symmetry": "Bg", "relative_intensity": null, "raman_active": true, "kinetic_energy": "Cu 97%", "motion": "shifts CuO₂ groups"}, {"frequency_cm-1": 133, "symmetry": "Ag", "relative_intensity": null, "raman_active": true, "kinetic_energy": "Cu 79%, Bi 20%", "motion": "shifts CuO₂ groups"}, {"frequency_cm-1": 139, "symmetry": "Ag", "relative_intensity": null, "raman_active": true, "kinetic_energy": "Bi 86%"}, {"frequency_cm-1": 173, "symmetry": "Ag", "relative_intensity": null, "raman_active": true, "kinetic_energy": "Cu 54%, O 34%", "motion": "shifts CuO₂ groups"}, {"frequency_cm-1": 223, "symmetry": "Bu (⊥ b)", "relative_intensity": 95, "raman_active": false, "kinetic_energy": "O 77%, Cu 19%", "motion": "bends CuO₂ groups"}, {"frequency_cm-1": 229, "symmetry": "Bu (⊥ b)", "relative_intensity": 6, "raman_active": false, "kinetic_energy": "Cu 49%, Bi 26%, O 25%", "motion": "shifts CuO₂ groups"}, {"frequency_cm-1": 232, "symmetry": "Au (∥ b)", "relative_intensity": 100, "raman_active": false, "kinetic_energy": "O 84%", "motion": "turns CuO₂ groups"}, {"frequency_cm-1": 308, "symmetry": "Bg", "relative_intensity": null, "raman_active": true, "kinetic_energy": "O 98%", "motion": "turns CuO₂ groups"}, {"frequency_cm-1": 319, "symmetry": "Ag", "relative_intensity": null, "raman_active": true, "kinetic_energy": "O 84%", "motion": "turns CuO₂ groups"}, {"frequency_cm-1": 348, "symmetry": "Au (∥ b)", "relative_intensity": 35, "raman_active": false, "kinetic_energy": "O 99%", "motion": "turns CuO₂ groups"}, {"frequency_cm-1": 376, "symmetry": "Bg", "relative_intensity": null, "raman_active": true, "kinetic_energy": "O 98%", "motion": "turns CuO₂ groups"}, {"frequency_cm-1": 407, "symmetry": "Ag", "relative_intensity": null, "raman_active": true, "kinetic_energy": "O 93%", "motion": "bends CuO₂ groups"}, {"frequency_cm-1": 449, "symmetry": "Bu (⊥ b)", "relative_intensity": 38, "raman_active": false, "kinetic_energy": "O 91%", "motion": "turns CuO₂ groups"}, {"frequency_cm-1": 558, "symmetry": "Bu (⊥ b)", "relative_intensity": 3, "raman_active": false, "kinetic_energy": "O 99%", "motion": "stretches Cu–O symmetrically"}, {"frequency_cm-1": 605, "symmetry": "Ag", "relative_intensity": null, "raman_active": true, "kinetic_energy": "O 92%", "motion": "stretches Cu–O"}, {"frequency_cm-1": 636, "symmetry": "Bu (⊥ b)", "relative_intensity": 76, "raman_active": false, "kinetic_energy": "O 79%, Cu 20%", "motion": "stretches Cu–O antisymmetrically"}, {"frequency_cm-1": 648, "symmetry": "Ag", "relative_intensity": null, "raman_active": true, "kinetic_energy": "O 86%", "motion": "stretches Cu–O"}]}, "ground_state": {"method": "r²SCAN+rVV10", "program": "dft", "energy_above_hull_meV_per_atom": 63, "magnetic_order": "none"}, "notes_on_the_results": {"notes": ["The second strongest line, at 223 cm⁻¹, is 95% as strong as the strongest, so a small error could make them change places.", "The Born charges, as means over directions and each element's atoms, are 4.25 for Bi, 0.59 for Cu and −2.42 for O. A line's dipole needn't follow from the mean Born charges, since their principal values run from 2.40 to 5.21 for Bi, from 0.11 to 1.52 for Cu and from −2.99 to −1.75 for O.", "The remaining notes are on the crystal's structure and ground state.", "Learned potentials relaxed some other structures of this formula and put them higher, and DFT didn't calculate them, so one may still be lower."]}, "run_times": {"this_property": ["r²SCAN+rVV10 finite-difference Γ-point phonons with their ground state (8 atoms, 180 k-points): 49 s on 16 vCPUs (AMD EPYC).", "r²SCAN DFPT permittivity and Born charges with their ground state (8 atoms, 180 k-points, further k-points of its own for the field's response): 20 s on 16 vCPUs (AMD EPYC).", "Together these used 18 vCPU-minutes."]}}